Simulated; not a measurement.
{"formula": "Ba4NpHf3O12", "space_group": "Im-3m", "property": "refractive index and optical absorption", "method": {"name": "r²SCAN by independent particles, moved to HSE06's gap, without excitons, local fields, phonons or spin–orbit coupling", "program": "dft", "known_error": "We have no test on magnets, and in our tests on 54 other crystals with direct gaps over 1.2 eV, it missed the refractive index measured below the gap by 3% on average."}, "notes": ["Spin–orbit coupling, which is left out, splits a partly filled f shell, and may change the gap and this spectrum markedly.", "The onsets share the error of HSE06's gap. We have no test on such magnets, and in our tests on four magnetic dioxides of actinides HSE06 missed the measured gap by 0.3 eV on average.", "The remaining notes are on the crystal's structure and ground state.", "A partly filled 5f shell has several states in r²SCAN, and a calculation can end in one that is up to 0.1 eV per atom above the lowest, with another gap and another ranking of the magnetic orders.", "The ground state's moments on neptunium are the spins alone, without the orbital moments that spin–orbit coupling brings. The real moments on neptunium, and their order, may be quite different, or they may vanish.", "r²SCAN puts the filled 5f levels of neptunium too high and the empty ones too low, so the real gap may be much wider than r²SCAN's, as it was by 1.5 to 2 eV in our tests of three dioxides.", "r²SCAN can choose the wrong magnetic order, or give one to a crystal that really has none."], "caution": "Some of these results are doubtful; see the notes after them.", "structure": {"cell": {"a": 8.484}, "sites": [["Ba", "8c", 0.25, 0.25, 0.25], ["Np", "2a", 0, 0, 0], ["Hf", "6b", 0, 0.5, 0.5], ["O", "12d", 0.25, 0, 0.5], ["O", "12e", 0.2588, 0, 0]], "relaxed_in": "r²SCAN", "starting_structure": "a calculated one from the Alexandria database"}, "values": {"refractive_index_at_long_wavelengths": 1.97, "electronic_permittivity": 3.87, "refractive_index_at_589_nm": 2.0, "abbe_number": 43, "onset_of_direct_absorption_at_1_per_μm_eV": 4.04, "onset_above_band_gap_eV": 0.42, "onset_of_direct_absorption_at_10_per_μm_eV": 6.55, "direct_absorption_at_589_nm_per_μm": 0, "efficiency_of_an_ideal_solar_cell_0.5_μm_thick_by_direct_absorption_percent": 0.1}, "ground_state": {"method": "r²SCAN", "program": "dft", "energy_above_hull_meV_per_atom": 32, "magnetic_order": "antiferromagnetic", "kind_of_order_is_decided_in_this_method": false}, "notes_on_the_results": {"notes": ["Every transition is moved up by 2.11 eV, which makes the least direct gap 3.62 eV, as in HSE06. That is also its band gap. The calculated cell, of 40 atoms, is nearly 8 copies of a smaller one, whose bands it folds together, so the least direct gap here may be an indirect gap of that smaller cell.", "The transition across r²SCAN's least direct gap is forbidden or nearly so: its Kane energy 2|p|²/m is under 0.01 eV. No transition at that point up to 3.0 eV higher has a mean Kane energy of 1 eV.", "Direct absorption that is under 1 per μm, but can still matter in a thick piece, begins at the least direct gap of 3.62 eV.", "The polarisations' onsets lie close together: their spread, from where one reaches 1 per μm to where all do, is 0.06 eV.", "Up to 11 eV, the mean ε₂, smoothed by 0.1 eV, has peaks of 0.47 at 4.7 eV and 6.6 at 9.5 eV.", "The shift exceeds the gap that it corrects, so the strength of the absorption near the edge is uncertain. Where that absorption is strong, the index is uncertain too, even at long wavelengths. In a magnet one shift for all transitions is crude, and those within an ion's own shell, which colour many such crystals, are missing. Its magnetic order, with its orbitals, has less symmetry than the given structure, and so adds to any difference between polarisations. Domains, or warmth, would average that part out. With Np, spin–orbit coupling could lower the edge by anything from almost nothing to about 1.2 eV, and no value from this spectrum is corrected for that. If p, d or f levels of Np form a band edge, spin–orbit coupling mixes them, which can brighten a weak or forbidden transition, though not one that parity forbids. r²SCAN misplaces the f levels of Np, so the transitions from or to them are unreliable.", "The order of its spins splits polarisations that the given structure makes alike, so the spread of the onsets is unsure, and the birefringence may owe something to that order.", "The remaining notes are on the crystal's structure and ground state.", "The magnetic order is undecided, since the states that were compared may fill their orbitals differently.", "Against the structure on which the magnetic orders were first compared, the lowest one's relaxation strains the crystal by up to 1.5%.", "The ground state's band edges weren't searched for again with spin–orbit coupling, so its gap with that may be too wide."]}, "run_times": {"this_property": ["HSE06 single point with band energies, 2 runs (40 atoms, 12 k-points, bands at 6 k-points, spin-polarised): 18 to 39 min each on 32 vCPUs (Intel Xeon).", "PBEsol+U single point, 2 runs (40 atoms, 4 k-points, spin-polarised): 62 s to 2.1 min each on 4 vCPUs (Intel Xeon).", "PBEsol+U single point (40 atoms, 4 k-points, spin-polarised): 2.4 min on 16 vCPUs (Intel Xeon).", "PBEsol+U search for the lowest filling of the orbitals (40 atoms, 4 k-points, spin-polarised, light settings): 12 min on 4 vCPUs (Intel Xeon).", "r²SCAN single point with independent-particle optics, 2 runs (40 atoms, 90 k-points, spin-polarised): 3.4 min (1 k-point for the optics, 152 empty bands) and 2.8 h (221 empty bands, k·p interpolation between the k-points) on 16 vCPUs (Intel Xeon).", "Together these used 77 vCPU-hours."]}}